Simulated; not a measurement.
{"formula": "Sm2Mn3Sb4S12", "space_group": "P-1", "property": "the paramagnet's gap, local moments and mass enhancement, from its d electrons' repulsion", "method": {"name": "DFT+DMFT, starting from the crystal as relaxed in r²SCAN", "program": "w2dynamics 1.1.5; Quantum ESPRESSO 7.5; TRIQS 4.0.2", "settings": {"double_counting": "following", "kelvin": 600, "anion_u": true}, "run_in": "r²SCAN+DMFT at 600 K", "by_quantity": ["band gap: r²SCAN+DMFT at 600 K, paramagnetic"], "in_general": "Dynamical mean-field theory solves open d shells' density–density repulsion by quantum Monte Carlo, without magnetic order, spin–orbit coupling or correlations between atoms. It starts from DFT, with a fixed U lowering anions' p levels. U is from linear response (±0.5 eV), and J 70% of the atom's. Gaps are mostly within 1 eV of measurement (Fe₂O₃'s is nearly doubled), γ within about threefold. Some Mott insulators stay metallic. Its bands are r²SCAN's, or PBEsol's if that loop fails, lets a d count run away or loses a high spin. In our tests, whose pseudopotentials kept their model core charges, its gaps on r²SCAN's and PBEsol's bands differed by up to about 0.8 eV, either way. On r²SCAN's bands with those pseudopotentials, over a third of the high-spin oxides of Mn, Fe and Co didn't settle, and so got no values. On PBEsol's, the fluoride MnF₂'s gap is 2 to 4 eV too narrow. Quantum ESPRESSO gives the bands and U. TRIQS gives the orbitals and lattice sums, and w2dynamics the Monte Carlo, which TRIQS repeats. Our own scripts run the loop, fit the self-energy, and derive gaps, masses and γ.", "caveats": ["A broad band may give none, though it holds many states. The gap is found from a self-energy that is continued from imaginary frequencies, so gaps that differ by under about 0.4 eV may differ only by noise.", "Hund's coupling, the double counting and the use of a U on anions were chosen here to suit measured gaps, masses and heat capacities, perhaps including this crystal's.", "Our PAW files hold the 4f electrons of Sm in the core, as those of a trivalent ion, so its 4f moments and levels are left out unless a method treats that shell by name."]}, "caution": "Some of these results are doubtful; see the notes after them.", "values": {"paramagnet's_state_by_DMFT_(insulator_semimetal_bad_metal_damped_metal_or_Fermi_liquid)": "insulator", "paramagnet's_gap_by_DMFT_in_eV": 1.3, "magnetic_ions'_share_of_the_states_at_the_poorer_edge_of_the_gap_by_DMFT_taken_as_0_if_there_is_no_gap_or_a_wide_band_sets_it_in_%": 1, "mass_enhancement_by_DMFT": null, "electronic_heat_capacity_coefficient_γ_by_DMFT_per_formula_unit_in_mJ/(mol_K²)": null, "paramagnet's_largest_lasting_local_moment_along_one_axis_by_DMFT_in_μB": 4.8, "largest_instantaneous_local_moment_along_one_axis_by_DMFT_in_μB": 4.81}, "structure": {"cell": {"a": 3.877, "b": 10.202, "c": 12.133, "alpha": 93.6, "beta": 98.51, "gamma": 100.7}, "sites": [["Sm", "2i", 0.1135, 0.3455, 0.8622], ["Mn", "1a", 0, 0, 0], ["Mn", "2i", 0.2229, 0.9937, 0.3822], ["Sb", "2i", 0.2829, 0.7349, 0.8201], ["Sb", "2i", 0.493, 0.3351, 0.5523], ["S", "2i", 0.0832, 0.4712, 0.6526], ["S", "2i", 0.1373, 0.0857, 0.1964], ["S", "2i", 0.187, 0.862, 0.544], ["S", "2i", 0.2677, 0.443, 0.1018], ["S", "2i", 0.4174, 0.8187, 0.024], ["S", "2i", 0.478, 0.1967, 0.7123]], "relaxed_in": "r²SCAN", "starting_structure": "a measured one from the Crystallography Open Database"}, "notes_on_the_results": {"notes": ["The paramagnet is an insulator, with a gap of 1.3 eV, where the bands have none. In their nearest 0.5 eV, the main bodies of states are 11% Mn1 d and 26% Mn2 d on the filled side and 0% Mn1 d and 1% Mn2 d on the empty one. They begin 0.2 eV further apart than the gap's edges, so the few states that set it may be of another kind.", "Mn1's d shell holds 5.10 electrons with its share of the bonds (5.77 in the bands), and that number fluctuates by ±0.42. Electrons in each orbital (x lies along a, and z at right angles to a and b): t₂g 1.00; t₂g 1.01; t₂g (dxz) 1.01; eg (dxy) 1.03; eg (dz²) 1.05.", "Mn1's moment is 4.81 μB at any instant, as a root mean square along one axis, and 4.79 μB of that lasts rather than being screened. Its d states peak at about −3.3, −1.4 and +3.3 eV from the middle of the gap.", "Mn2's d shell holds 5.12 electrons with its share of the bonds (5.67 in the bands), and that number fluctuates by ±0.44. Electrons in each orbital: t₂g 1.01; t₂g 1.02; t₂g 1.01; eg 1.04; eg 1.04.", "Mn2's moment is 4.79 μB at any instant, as a root mean square along one axis, and 4.77 μB of that lasts rather than being screened. Its d states peak at about −3.0, −1.0 and +3.4 eV from the middle of the gap. Peaks that lie over 1 eV away are rough, and may merge. A broad band may give none, though it holds many states. The gap is found from a self-energy that is continued from imaginary frequencies, so gaps that differ by under about 0.4 eV may differ only by noise."], "on_the_method": {"caveats": ["In their nearest 0.5 eV, the main bodies of states are 11% Mn1 d and 26% Mn2 d on the filled side and 0% Mn1 d and 1% Mn2 d on the empty one. They begin 0.2 eV further apart than the gap's edges, so the few states that set it may be of another kind."]}}, "run_times": {"this_calculation": ["Quantum ESPRESSO, DFPT@PBEsol linear-response Hubbard U with its ground state (21 atoms, 2 perturbed atoms, coarse k- and q-meshes): 29 min on 16 vCPUs (AMD EPYC)."]}}